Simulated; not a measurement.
{"property": "how strain changes a hop's barrier", "host": "fcc Ir", "formula": "Ir", "defect": "an interstitial He", "symbol": "He_i", "method": "Plane-wave PAW DFT, in a supercell of 108 sites with 4×4×4 k-points, Methfessel–Paxton smearing of 0.2 eV and the defect's own symmetry, at 0 K and without vibrations, dispersion or spin–orbit coupling. The starts are the lowest form and the highest saddle of the lowest path for long-range travel that a search with elastic bands had found in r²SCAN, without strain and with an older build. PBEsol relaxed the atoms to 0.005 eV/Å without strain, and to 0.01 at each strain of the series. The saddle, to twice those forces, came from a minimum-mode search on 2×2×2 k-points that tested its curvature and order once but not its ends, and was mostly followed by relaxations across that mode and our own Newton steps along it. r²SCAN and RPBE each moved the atoms again, without strain. Each method has its own lattice and elastic constants, and its cutoff's middle is 390 eV in PBEsol, 570 eV in r²SCAN and 390 eV in RPBE. Each relaxed cell was searched for lower electronic states of that symmetry. A strained one starts from the unstrained structure and magnetic order, so another form may come lower under strain. Dipoles come from the stress less the perfect supercell's, averaged over the defect's own symmetry.", "known_error": "This kind missed its check against measurements. The main methods missed five measured migration volumes, all small and four of them in metals, by 93% of their mean size on average, and one in its sign. PBEsol came within 15% on average of ten activation volumes of diffusion in Cu, Ag, Au and Al, but those are mostly the vacancy's formation. Five interstitials' anisotropies at rest in bcc metals came within 4% on average, though four were measured only as one range. No compound or saddle's anisotropy was checked. The k-mesh suits the barrier and the migration volume, in which its error mostly cancels, but is coarse for each state's own relaxation volume and dipole. ", "definitions": "Strain and stress are positive in tension. The conventional cell's a lies along x and its b in the plane of x and y, and tensors are listed as xx, yy, zz, yz, xz and xy. The elastic dipole is minus the formation energy's slope in the strain, with the atoms' chemical potentials fixed. The relaxation volume is that energy's slope in the pressure, where 1 Å³ is 6.24 meV/GPa. It's the crystal's change of volume at a fixed number of sites. An atom's listed neighbours are only its nearest, and may leave out bonds that are over about a tenth longer. The barrier is the saddle's energy over the lowest form's, which needn't lie beside it, and leaves out the defect's formation. The migration dipole is the saddle's less the mean over the lowest form's orientations, and a positive migration volume means that pressure raises the barrier. Under biaxial strain the crystal is a film on the named plane with a free face, and under uniaxial stress a bar along the named direction with free sides, both by linear elasticity. Slopes are for the printed orientation under each equivalent plane or direction. The series takes at each sign the one that lowers the energy most, as if the defect could turn, and does so for the form and the saddle separately, so it gives the easiest copy of this hop, which needn't be enough for long-range travel. The barrier's slopes hold only while a strain splits the lowest form's orientations by less than kT.", "notes": [], "host_crystal": {"space_group": "Fm-3m", "a_b_c_Å": {"PBEsol": [3.83, 3.83, 3.83], "r²SCAN": [3.845, 3.845, 3.845], "RPBE": [3.886, 3.886, 3.886]}, "volume_per_atom_Å3": {"PBEsol": 14.05, "r²SCAN": 14.21, "RPBE": 14.67}, "bulk_modulus_GPa": {"PBEsol": 387, "r²SCAN": 378, "RPBE": 332}, "elastic_constants_in_PBEsol_GPa": {"C11": 649, "C12": 257, "C44": 286}}, "lowest_form": {"structure_in_PBEsol": {"point_group_within_0.04_Å": "mm2", "in_words": "One He lies between the sites, with 2 Ir at 1.74 Å.", "nearest_atoms_Å": ["He 0.00 0.00 0.00", "Ir 1.62 0.00 0.63", "Ir -0.63 0.00 -1.62"]}, "Bader_charges_and_volumes_in_PBEsol": "He -0.10 e and 2.8 Å³", "elastic_dipole_eV": {"PBEsol": [17.2, 16.2, 17.2, 0.0, 5.6, 0.0], "r²SCAN": [18.0, 17.0, 18.0, 0.0, 6.0, 0.0], "RPBE": [17.2, 16.3, 17.2, 0.0, 5.6, 0.0]}, "relaxation_volume_Å3": {"PBEsol": 7.0, "r²SCAN": 7.5, "RPBE": 8.1}}, "saddle": {"structure_in_PBEsol": {"point_group_within_0.04_Å": "mmm", "in_words": "One He lies between the sites, with 2 Ir at 1.67 Å. The host's other largest moves are Ir by 0.32 Å and Ir by 0.32 Å.", "nearest_atoms_Å": ["He 0.00 0.00 0.00", "Ir 0.00 -1.18 1.18", "Ir 0.00 1.18 -1.18"]}, "Bader_charges_and_volumes_in_PBEsol": "He -0.09 e and 2.8 Å³", "elastic_dipole_eV": {"PBEsol": [16.8, 19.7, 19.7, -11.5, 0.0, 0.0], "r²SCAN": [17.6, 20.1, 20.1, -11.5, 0.0, 0.0], "RPBE": [16.8, 19.1, 19.1, -11.0, 0.0, 0.0]}, "relaxation_volume_Å3": {"PBEsol": 7.7, "r²SCAN": 8.2, "RPBE": 8.8}}, "hop": {"largest_moves_between_its_ends": "He by (0.0, -1.4, -1.4) Å", "barrier_eV": {"PBEsol": 0.19, "r²SCAN": 0.16, "RPBE": 0.16}, "migration_dipole_eV": {"PBEsol": [-0.1, 2.8, 2.8, -11.5, 0.0, 0.0], "r²SCAN": [-0.1, 2.4, 2.4, -11.5, 0.0, 0.0], "RPBE": [-0.1, 2.2, 2.2, -11.0, 0.0, 0.0]}, "migration_volume_Å3": {"PBEsol": 0.7, "r²SCAN": 0.7, "RPBE": 0.7}, "slopes_of_the_barrier": {"meV_per_%_of_biaxial_strain": {"(1 1 1), (1 -1 -1)": {"PBEsol": -142, "r²SCAN": -139, "RPBE": -131}, "(1 1 -1), (1 -1 1)": {"PBEsol": 89, "r²SCAN": 93, "RPBE": 88}}, "meV_per_%_of_strain_under_uniaxial_stress": {"[1 0 0]": {"PBEsol": 17, "r²SCAN": 14, "RPBE": 13}, "[0 1 0], [0 0 1]": {"PBEsol": -20, "r²SCAN": -17, "RPBE": -16}}}, "classical_rates_with_an_assumed_prefactor_of_1e13_per_s": {"at_400_°C": "A method's barrier is under 3 kT, so such a rate doesn't apply."}}, "agreement_of_the_methods": "Each of the defect's volumes and slopes has 3 methods. Of the 7 that aren't close to zero, they agree on every sign, and their range is a median 12% of the largest size.", "series_in_PBEsol": {"hydrostatic_pressure": {"volume_change_%": [-1.5, 0.0, 1.5], "pressure_GPa": [6.04, 0.0, -5.57], "lowest_form": {"mean_distance_from_He_to_its_2_nearest_Ir_Å": [1.73, 1.739, 1.749]}, "saddle": {"mean_distance_from_He_to_its_2_nearest_Ir_Å": [1.655, 1.668, 1.682]}, "barrier_eV": [0.219, 0.191, 0.165]}, "biaxial_strain_on_(1 1 1)_unless_another_is_named": {"strain_%": [-2.0, -1.0, 0.0, 1.0, 2.0], "stress_GPa": [-19.63, -9.21, 0.0, 8.11, 15.22], "volume_change_per_unit_strain": 1.49, "lowest_form": {"plane": ["(1 1 1)", "(1 1 1)", null, "(1 -1 -1)", "(1 -1 -1)"], "mean_distance_from_He_to_its_2_nearest_Ir_Å": [1.718, 1.728, 1.739, 1.748, 1.759]}, "saddle": {"plane": ["(1 1 -1)", "(1 1 -1)", null, "(1 1 1)", "(1 1 1)"], "mean_distance_from_He_to_its_2_nearest_Ir_Å": [1.667, 1.666, 1.668, 1.691, 1.716]}, "barrier_eV": [0.108, 0.153, 0.191, 0.119, 0.067]}, "uniaxial_stress_along_[1 0 0]_unless_another_is_named": {"strain_%": [-1.0, 0.0, 1.0], "stress_GPa": [-5.1, 0.0, 4.96], "volume_change_per_unit_strain": 0.43, "lowest_form": {"direction": ["[0 1 0]", null, "[1 0 0]"], "mean_distance_from_He_to_its_2_nearest_Ir_Å": [1.74, 1.739, 1.744]}, "saddle": {"direction": ["[1 0 0]", null, "[0 1 0]"], "mean_distance_from_He_to_its_2_nearest_Ir_Å": [1.668, 1.668, 1.674]}, "barrier_eV": [0.182, 0.191, 0.174]}}, "run_times": ["PBEsol relaxation and search for lower states of the perfect supercell, in the DFT code (108 atoms): 64 s on 32 vCPUs (AMD EPYC).", "PBEsol relaxation and search for lower states, in the DFT code (109 atoms): 449 s on 32 vCPUs (AMD EPYC).", "PBEsol relaxations and searches for lower states under strain of the perfect supercell, in the DFT code, 6 runs (108 atoms): 132 to 537 s each on 32 vCPUs (AMD EPYC).", "PBEsol relaxations and searches for lower states under strain, in the DFT code, 3 runs (109 atoms): 665 to 4,947 s each on 32 vCPUs (AMD EPYC, Intel Xeon).", "PBEsol saddle search, in the DFT code (109 atoms): 1,056 s on 32 vCPUs (Intel Xeon).", "PBEsol saddle search and search for lower states, in the DFT code (109 atoms): 334 s on 32 vCPUs (AMD EPYC).", "PBEsol saddle searches and searches for lower states under strain, in the DFT code, 3 runs (109 atoms): 914 to 2,432 s each on 32 vCPUs (AMD EPYC 9755, Intel Xeon).", "r²SCAN relaxation and search for lower states of the perfect supercell, in the DFT code (108 atoms): 136 s on 32 vCPUs (AMD EPYC).", "r²SCAN relaxation and search for lower states, in the DFT code (109 atoms): 1,036 s on 32 vCPUs (Intel Xeon).", "r²SCAN saddle search and search for lower states, in the DFT code (109 atoms): 654 s on 32 vCPUs (Intel Xeon).", "RPBE relaxation and search for lower states of the perfect supercell, in the DFT code (108 atoms): 66 s on 32 vCPUs (AMD EPYC).", "RPBE relaxation and search for lower states, in the DFT code (109 atoms): 774 s on 32 vCPUs (Intel Xeon).", "RPBE saddle search and search for lower states, in the DFT code (109 atoms): 331 s on 32 vCPUs (Intel Xeon)."]}